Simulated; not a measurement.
{"formula": "NbSiAs", "space_group": "P4/nmm", "property": "phonon-limited electrical resistivity", "method": {"name": "Harmonic phonons and their coupling to the electrons by linear response in r²SCAN, without spin–orbit coupling, and then the Boltzmann equation, whose result our own script scales to the converged plasma energy", "program": "dft", "known_error": "In our tests it gave 0.35 to 1.6 times the measured resistivities of 37 compounds, and typically 0.85 times."}, "notes": ["The mesh of phonons stands for a supercell 13 Å wide. The electrons' smearing of 0.4 eV, with which the phonons were calculated, can hide a weak charge-density wave. For the sums over the Fermi surface, the phonons and their coupling were interpolated onto a much denser mesh.", "The resistivity that is given without an axis is the inverse of the conductivity's mean over directions, the mean free path is a mean too, and the plasma energy a root mean square.", "In our tests on 20 superconductors, λ in r²SCAN was typically 1.5 times the value inferred from experiment."], "caution": "Some of these results are doubtful; see the notes after them.", "values": {"resistivity_300K_microohm_cm": 41, "resistivity_by_axis_300K_microohm_cm": {"a": 37, "c": 52}, "resistivity_rise_300K_percent_per_K": 0.38, "resistivity_77K_microohm_cm": 5.3, "resistivity_of_8nm_wire_along_best_of_three_axes_300K_microohm_cm": 87, "current_weighted_mean_free_path_300K_nm": 13, "drude_lifetime_300K_fs": 26, "electronic_thermal_conductivity_by_wiedemann_franz_300K_W_per_m_K": 18, "plasma_energy_eV": 2.1, "plasma_energy_by_axis_eV": {"a": 2.2, "c": 2.0}, "root_mean_square_fermi_speed_1e6_m_per_s": 0.44, "states_of_both_spins_at_fermi_level_per_eV_per_atom": 0.15, "electron_phonon_coupling_lambda": 0.16, "transport_electron_phonon_coupling": 0.18, "phonon_energy_below_which_half_of_the_transport_coupling_lies_meV": 20, "phonon_energy_below_which_half_of_the_resistivity_at_77K_lies_meV": 16}, "measured": ["Measured: resistivity 410 μΩ cm (300 K)."], "structure": {"origin_choice": 2, "cell": {"a": 3.503, "c": 7.922}, "sites": [["Nb", "2c", 0.25, 0.25, 0.2542], ["Si", "2a", 0.75, 0.25, 0], ["As", "2c", 0.25, 0.25, 0.6134]], "relaxed_in": "r²SCAN", "starting_structure": "a measured one from the Crystallography Open Database"}, "ground_state": {"method": "r²SCAN", "program": "dft", "energy_above_hull_meV_per_atom": 0, "magnetic_order": "none"}, "notes_on_the_results": {"notes": ["The density of states is averaged over much less than 0.1 eV, and a mean over that range differs from it.", "In μΩ cm, the resistivity is 1207 times the transport coupling, λ_tr, over the square of the plasma energy in eV, times 0.93 for how fully 300 K excites the phonons, and times 0.95 for the rest: the current favours the states that scatter least, and the bands change within kT of the Fermi level. The rise with temperature and the value at 77 K are by Ziman's formula, which at 77 K lay 10 to 80% above the full Boltzmann equation in our tests.", "The wire is a square one along a, the best of three directions at right angles, whose walls scatter every electron diffusely. Wires in other directions may differ: in our two tests on cubic metals, they gave up to 7% more in NiAl, and about twice as much in ReO₃.", "The mean free path isn't scaled to the converged plasma energy, and its convergence with the mesh for the Fermi surface wasn't checked. With an eighth of the points on the mesh for the Fermi surface, the resistivity comes out 3% lower, and changes by up to 5% along single directions, and the wire's differs by 1%. The full mesh's density of states is within 3% of the converged one. The phonons' own mesh wasn't refined. At q = (0, 0, 0.5), q = (0.5, 0, 0.5) and q = (0.5, 0.5, 0.5) in the reciprocal axes of the cell that is given, where a distortion would double the primitive cell, the phonons are merely interpolated, so an instability there could be missed."]}, "run_times": {"this_property": ["r²SCAN single point, 2 runs (6 atoms): 3 s (100 k-points) and 7 s (968 k-points) on 4 vCPUs (AMD EPYC).", "r²SCAN relaxation (6 atoms, 384 k-points, 4 steps): 10 s on 4 vCPUs (AMD EPYC).", "r²SCAN DFPT electron–phonon coupling with its ground state, Boltzmann resistivity and Eliashberg equations (6 atoms, 432 k-points, 16-point q-mesh, 8,192-point fine k- and q-mesh): 15 min on 60 vCPUs (Intel Xeon).", "Together these used 15 vCPU-hours."]}}